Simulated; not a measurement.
{"formula": "Y3AuGa3Ge2", "space_group": "P-62m", "property": "plasma frequency and Fermi velocity", "method": {"name": "r²SCAN", "program": "The DFT code and BoltzTraP2 26.3.1", "known_error": "In our tests on 28 metals, its plasma frequencies missed the measured ones by 13% in the median and were mostly too high, most of all in the magnets Fe and FeSn, at 1.7 and 2.6 times the measured."}, "notes": ["BoltzTraP2 interpolated the bands from 126 irreducible k-points. The sums over the Fermi surface are at 300 K, without spin–orbit coupling. The plasma frequency is Drude's, unscreened. All electrons are taken to have one mean free path λ, which isn't calculated. Correlations that make electrons heavier are left out."], "structure": {"cell": {"a": 7.077, "c": 4.234}, "sites": [["Y", "3f", 0.4112, 0, 0], ["Au", "1a", 0, 0, 0], ["Ga", "3g", 0.7578, 0, 0.5], ["Ge", "2d", "1/3", "2/3", 0.5]], "relaxed_in": "r²SCAN", "starting_structure": "a calculated one from the Alexandria database"}, "values": {"plasma_frequency_eV": 3.61, "rms_fermi_velocity_1e5_m_per_s": 4.66, "resistivity_times_mean_free_path_1e-16_ohm_m2": 19.0, "lowest_plasma_frequency_eV": 3.17, "highest_plasma_frequency_eV": 3.82, "resistivity_times_mean_free_path_along_best_axis_1e-16_ohm_m2": 17.6, "resistivity_times_mean_free_path_along_worst_axis_1e-16_ohm_m2": 22.6}, "ground_state": {"method": "r²SCAN", "program": "dft", "energy_above_hull_meV_per_atom": 67, "magnetic_order": "none"}, "notes_on_the_results": {"notes": ["The plasma frequency is 3.82 eV in the ab plane and 3.17 along c, with a root mean square of 3.61. On their own k-mesh, these sums have 0.47 states per eV and atom at the Fermi level.", "The resistivity times λ is 17.6 × 10⁻¹⁶ Ω m² in the ab plane and 22.6 along c, with a harmonic mean of 19.0."]}, "run_times": {"this_property": ["r²SCAN single point with band energies (9 atoms, 324 k-points, bands at 48 k-points): 20 s on 4 vCPUs (AMD EPYC).", "r²SCAN single point with band energies, 2 runs (9 atoms, 324 k-points): 10 s (bands at 126 k-points) and 20 s (bands at 320 k-points) on 16 vCPUs (AMD EPYC).", "BoltzTraP2, band interpolation and Boltzmann transport, 2 runs (9 atoms): 4 s (4 bands, 48 irreducible k-points) and 6 s (5 bands, 126 irreducible k-points) on 4 vCPUs (AMD EPYC).", "Together these used 10 vCPU-minutes."]}}